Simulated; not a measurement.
{"formula": "CrMnPt14", "space_group": "P4/mmm", "property": "orbital make-up of the electronic states", "method": {"name": "r²SCAN, with Löwdin's projections of the states", "program": "our DFT code", "known_error": "In our tests on 61 crystals, our DFT code and VASP agreed within 0.05 eV on a centre and 1 point on a share nine times in ten, but another choice of orbitals often changes a share by 10 to 60% of itself, and typically moves a centre by 0.1 eV, or by 0.3 for an early metal's d and 0.7 for a metal's p."}, "notes": ["Our DFT code projects the states on free atoms' orbitals, made orthogonal by Löwdin's method, and our own script averages over energy, so counts and shares are approximate.", "A shell's centre is the mean energy of the middle 80% of its filled states, over all its element's atoms, and its marks are the means around their 10% and 90% points. Its count includes its share of the bonds, so a formally empty shell has one too.", "Energies are from the Fermi level, and states are counted down to −12 eV, or −17 for Cr 3d. A shell may have gaps between its marks, so its centre is a mean and needn't be a level. Weight in a distant band can pull a mark far out, and the centre too.", "Densities of states are of both spins, and are converged to about 5%, except beside narrow peaks and in dips. Those at the Fermi level are averaged over about 0.1 eV, so beside a steep edge they take in its tail.", "The rest of the states lies in shells that aren't named, such as most elements' outer s, or in no orbital, as between the atoms. Most metals' empty p shells aren't projected on, so their neighbours' counts and shares take in part of that weight.", "These states are calculated without spin–orbit coupling, which would split Pt 5d.", "The remaining notes are on the crystal's structure and ground state.", "r²SCAN puts the magnetic metals Cr, Fe and Co too low in energy beside many of their compounds, so one that has been made can seem unstable, most of all where that element is among its competing phases.", "r²SCAN can give a metal moments that are too large, or that the real one lacks, and can choose the wrong order."], "caution": "The crystal's structure or ground state is in some doubt; see the notes after the results.", "structure": {"cell": {"a": 5.533, "c": 7.888}, "sites": [["Cr", "1a", 0, 0, 0], ["Mn", "1c", 0.5, 0.5, 0], ["Pt", "1b", 0, 0, 0.5], ["Pt", "1d", 0.5, 0.5, 0.5], ["Pt", "2e", 0, 0.5, 0.5], ["Pt", "2f", 0, 0.5, 0], ["Pt", "8r", 0.2493, 0.2493, 0.2434]], "relaxed_in": "r²SCAN", "starting_structure": "a calculated one from the Alexandria database"}, "values": {"filled_shells": {"Cr 3d": {"electrons_per_atom": 4.8, "centre_eV": -2.26, "lower_mark_eV": -5.4, "upper_mark_eV": -0.4}, "Mn 3d": {"electrons_per_atom": 5.5, "centre_eV": -2.94, "lower_mark_eV": -5.4, "upper_mark_eV": -1.0}, "Pt 5d": {"electrons_per_atom": 8.9, "centre_eV": -3.47, "lower_mark_eV": -6.1, "upper_mark_eV": -0.8}}, "states_at_the_fermi_level_per_eV_per_atom": 1.21, "mean_states_per_eV_per_atom_in_ranges_from_the_fermi_level": {"−1.5 to 0 eV": 1.19, "−0.3 to 0 eV": 1.21, "0 to 0.3 eV": 1.03, "0 to 1.5 eV": 0.52}, "shares_at_the_fermi_level_percent": {"Pt 5d": 86, "Cr 3d": 7, "Mn 3d": 1, "the rest": 6}, "states_at_the_fermi_level_per_eV_per_atom_of_its_element": {"Cr 3d": 1.43, "Mn 3d": 0.21, "Pt 5d": 1.19}}, "ground_state": {"method": "r²SCAN", "program": "our DFT code", "energy_above_hull_meV_per_atom": 12, "magnetic_order": "ferrimagnetic", "kind_of_order_is_decided_in_this_method": false}, "notes_on_the_results": {"notes": ["Within 1.5 eV of the Fermi level the density of states, per eV and atom and averaged over about 0.1 eV, is highest (1.25) at −0.65 eV. Within 1.5 eV of the Fermi level it is lowest (0.20) at the upper end of that range.", "The remaining notes are on the crystal's structure and ground state.", "The magnetic order is undecided, since the lowest states are too close to rank with confidence."]}, "run_times": {"this_property": ["Our DFT code, r²SCAN single point with density of states (16 atoms, 245 k-points, 1,296-point k-mesh for the density of states, spin-polarised): 1.9 min on 16 vCPUs (Intel Xeon)."]}}